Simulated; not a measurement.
{"material": "amorphous Si₀.₉Al₀.₁O₁.₄₂N₀.₃₅ on GaN", "family": "amorphous insulators on GaN and silicon carbide", "design": {"channel": "GaN", "host": "Si", "guest": "Al", "share": 0.1, "nitrogen": 0.2}, "what": "one cell of amorphous Si₀.₉Al₀.₁O₁.₄₂N₀.₃₅", "formula": "Al4N16O60Si39", "method": "Quenched from the melt with the learned potential PET-MAD, which also gave the vibrations, and relaxed with its cell in r²SCAN (our DFT code). The gap with vibrations is from one snapshot, so its difference from the gap at rest is noisy. A gap is at Γ. It passes over one filled level for every 20 anions, and up to as many empty ones that are spread over fewer than ten atoms. The optical permittivity is from r²SCAN in VASP.", "check_against_measurements": {"summary": "Barriers for holes were compared with 18 photoemission values from three groups, mostly of simple oxides on GaN. A change of insulator within one group's values was 0.63 eV off, against 1.03 eV for predicting no change, but among the metal oxides alone it was hardly better than predicting no change. Barriers for electrons failed the same check (1.6 eV off, no better than no change), and oxynitrides, the interface's own dipole and the other properties are unchecked.", "properties": {"barrier for holes": {"bar": "missed, with an error in a change of 0.63 eV, where 0.5 was allowed and predicting no change gives 1.03", "least_change_taken_as_resolved": "0.65 eV"}}, "failed": {"barrier for electrons": "an error in a change of 1.63 eV, against a bar of 0.50 and 1.60 for predicting no change"}}, "known_limit": "Against 12 measured cases on GaN and SiC, ten of this method's conduction edges were within about 0.8 eV, as often high as low. MgO's was about 3 eV too low, and that of an oxide of Al and Ti 1.5 eV too high. So a change in the barrier for electrons between insulators was no better than predicting none.", "caveats": ["By our own rule, a cell is partly crystallised if its cations' strongest Bragg peak is over half a perfect crystal's. Glassy ones have 0.15 to 0.4 of it, and some lie between.", "The hybrid's gaps of these glasses can miss those of real films by about 2 eV either way. Silica's is 9.9 eV against a measured 8.9 (Afanas'ev and Stesmans, 2000), and MgO's barriers on GaN are 2.3 eV for holes and 0.1 for electrons, against a measured 1.2 and 2.8 (Supardan and colleagues, 2019)."], "quench_ps": 13.8, "partly_crystallised": false, "density_g_cm3": 2.406, "optical_permittivity_zz": 2.486, "gap_ev": {"r2scan": 4.766, "hse06": 5.78, "dielectric_dependent_pbe0": 7.97, "dielectric_dependent_pbe0_with_vibrations": 7.662}, "cations": {"Al": {"anions_around": 3.75, "median_bond_angstrom": 1.742}, "Si": {"anions_around": 4.0, "median_bond_angstrom": 1.634}}, "largest_force_left_ev_angstrom": 0.05, "structure_from_learned_potential": {"lattice_angstrom": [[11.808, 0.0, 0.0], [0.0, 11.808, 0.0], [0.0, 0.0, 11.808]], "sites_fractional": [["O", 0.6117, 0.4647, 0.4099], ["Si", 0.2192, 0.2554, 0.0456], ["Si", 0.8507, 0.046, 0.6566], ["Al", 0.9497, 0.4047, 0.7149], ["Si", 0.7801, 0.9494, 0.8785], ["O", 0.8244, 0.7188, 0.784], ["O", 0.8735, 0.5639, 0.9315], ["O", 0.3794, 0.242, 0.7118], ["O", 0.7602, 0.0398, 0.5478], ["Si", 0.0368, 0.9748, 0.5144], ["N", 0.4707, 0.3856, 0.8133], ["Si", 0.5282, 0.5205, 0.5019], ["O", 0.8119, 0.4538, 0.1234], ["N", 0.4354, 0.3357, 0.3341], ["Si", 0.7738, 0.3297, 0.1653], ["Si", 0.1658, 0.6407, 0.9162], ["O", 0.533, 0.9461, 0.2404], ["Si", 0.1247, 0.1583, 0.3526], ["N", 0.4546, 0.4092, 0.5644], ["Si", 0.0494, 0.5768, 0.6071], ["O", 0.5479, 0.0461, 0.456], ["N", 0.6153, 0.2545, 0.641], ["N", 0.2508, 0.3102, 0.9101], ["O", 0.0298, 0.995, 0.9926], ["O", 0.8889, 0.717, 0.3338], ["N", 0.925, 0.9046, 0.453], ["Si", 0.5642, 0.4042, 0.2958], ["O", 0.1717, 0.6553, 0.6403], ["Si", 0.3907, 0.727, 0.4738], ["N", 0.0178, 0.6801, 0.5123], ["O", 0.2482, 0.3917, 0.4725], ["O", 0.0484, 0.7008, 0.8676], ["Si", 0.4987, 0.3309, 0.6768], ["O", 0.2557, 0.8353, 0.7422], ["O", 0.8716, 0.0714, 0.1232], ["O", 0.1856, 0.9058, 0.1079], ["O", 0.8864, 0.6623, 0.1233], ["O", 0.6488, 0.91, 0.879], ["Si", 0.8072, 0.9879, 0.4167], ["Si", 0.3027, 0.9561, 0.7843], ["O", 0.8066, 0.3765, 0.7203], ["O", 0.0966, 0.3202, 0.0435], ["Si", 0.9059, 0.1413, 0.2391], ["Si", 0.1329, 0.3372, 0.5256], ["Si", 0.9049, 0.7603, 0.4637], ["O", 0.2256, 0.9901, 0.8912], ["Al", 0.6166, 0.1056, 0.5724], ["Si", 0.164, 0.0008, 0.0139], ["Si", 0.5406, 0.685, 0.6782], ["O", 0.7362, 0.2553, 0.0582], ["O", 0.3128, 0.3004, 0.1347], ["O", 0.0755, 0.2666, 0.4235], ["O", 0.807, 0.7497, 0.5625], ["Si", 0.3759, 0.2813, 0.8513], ["O", 0.4147, 0.1645, 0.9098], ["N", 0.2564, 0.7463, 0.4446], ["Si", 0.5541, 0.5964, 0.1048], ["Si", 0.363, 0.2412, 0.2484], ["O", 0.3613, 0.2026, 0.5115], ["O", 0.8198, 0.1649, 0.7117], ["O", 0.789, 0.0804, 0.9152], ["O", 0.4602, 0.5562, 0.0137], ["Si", 0.81, 0.5713, 0.0562], ["Si", 0.9515, 0.7419, 0.2127], ["O", 0.5872, 0.0324, 0.6945], ["Si", 0.6945, 0.1657, 0.968], ["Si", 0.3749, 0.3367, 0.4661], ["N", 0.8219, 0.9295, 0.7376], ["O", 0.173, 0.2408, 0.6213], ["O", 0.9799, 0.054, 0.6124], ["O", 0.0458, 0.1317, 0.2461], ["O", 0.3158, 0.7674, 0.2109], ["O", 0.2766, 0.6338, 0.8266], ["Si", 0.9219, 0.9574, 0.0693], ["O", 0.5997, 0.5919, 0.5945], ["Si", 0.5652, 0.9306, 0.3857], ["Si", 0.5698, 0.9198, 0.7655], ["N", 0.4792, 0.8176, 0.4011], ["O", 0.6655, 0.3243, 0.2507], ["O", 0.8456, 0.8842, 0.979], ["O", 0.5272, 0.6322, 0.8013], ["O", 0.2081, 0.7035, 0.0262], ["Si", 0.9258, 0.6445, 0.8352], ["O", 0.6683, 0.2456, 0.8579], ["Si", 0.2884, 0.7075, 0.7097], ["Al", 0.4733, 0.5245, 0.8761], ["O", 0.4378, 0.5994, 0.4363], ["Si", 0.4656, 0.0409, 0.9446], ["N", 0.4405, 0.947, 0.8324], ["Si", 0.1188, 0.3772, 0.9181], ["O", 0.8856, 0.2758, 0.2177], ["O", 0.2854, 0.0472, 0.6791], ["N", 0.8342, 0.101, 0.3486], ["O", 0.9645, 0.5643, 0.7233], ["Si", 0.7692, 0.7999, 0.6857], ["O", 0.089, 0.7241, 0.2124], ["O", 0.1323, 0.5114, 0.935], ["Si", 0.2907, 0.1718, 0.6255], ["O", 0.6777, 0.6009, 0.0396], ["O", 0.254, 0.1852, 0.3116], ["O", 0.2064, 0.1219, 0.061], ["N", 0.4061, 0.7115, 0.6271], ["Si", 0.728, 0.2651, 0.7346], ["O", 0.5455, 0.4975, 0.1998], ["N", 0.0491, 0.435, 0.5894], ["Al", 0.4525, 0.796, 0.2455], ["O", 0.4098, 0.9878, 0.0609], ["O", 0.0284, 0.3491, 0.8236], ["Si", 0.5069, 0.0451, 0.1437], ["O", 0.939, 0.8726, 0.175], ["O", 0.4581, 0.1495, 0.2146], ["O", 0.1232, 0.0506, 0.4392], ["Si", 0.146, 0.753, 0.5205], ["O", 0.7013, 0.9031, 0.3855], ["O", 0.5386, 0.7173, 0.161], ["Si", 0.2002, 0.7744, 0.145], ["N", 0.5853, 0.0838, 0.0235], ["O", 0.1112, 0.8757, 0.5721], ["N", 0.6214, 0.8047, 0.6873]]}, "structure_after_r2scan": {"lattice_angstrom": [[11.598, -0.278, 0.313], [-0.278, 11.915, -0.066], [0.313, -0.066, 11.939]], "sites_fractional": [["O", 0.6273, 0.4641, 0.4057], ["Si", 0.2227, 0.2649, 0.048], ["Si", 0.8549, 0.0362, 0.6546], ["Al", 0.9576, 0.4047, 0.7269], ["Si", 0.7769, 0.9506, 0.8825], ["O", 0.8191, 0.7159, 0.7882], ["O", 0.869, 0.5592, 0.929], ["O", 0.3791, 0.2445, 0.7123], ["O", 0.7645, 0.0189, 0.5505], ["Si", 0.0426, 0.9657, 0.5025], ["N", 0.4899, 0.3803, 0.8083], ["Si", 0.5419, 0.5181, 0.5012], ["O", 0.8176, 0.454, 0.123], ["N", 0.4396, 0.3367, 0.3348], ["Si", 0.777, 0.3278, 0.1572], ["Si", 0.1586, 0.6519, 0.9205], ["O", 0.5316, 0.9492, 0.235], ["Si", 0.1194, 0.1627, 0.3514], ["N", 0.4671, 0.4029, 0.5629], ["Si", 0.0458, 0.5756, 0.6042], ["O", 0.5557, 0.0427, 0.4526], ["N", 0.6238, 0.2458, 0.6359], ["N", 0.2597, 0.3234, 0.9149], ["O", 0.016, 0.0004, 0.0014], ["O", 0.8766, 0.7081, 0.3367], ["N", 0.9291, 0.8947, 0.4442], ["Si", 0.5707, 0.4067, 0.2953], ["O", 0.1647, 0.6618, 0.6362], ["Si", 0.3978, 0.7153, 0.4699], ["N", 0.0148, 0.6722, 0.5064], ["O", 0.2555, 0.3887, 0.4792], ["O", 0.0416, 0.7035, 0.8708], ["Si", 0.5099, 0.3262, 0.6715], ["O", 0.2532, 0.8424, 0.7305], ["O", 0.8548, 0.0677, 0.1383], ["O", 0.1713, 0.9215, 0.1121], ["O", 0.8956, 0.6605, 0.1207], ["O", 0.6401, 0.9169, 0.8807], ["Si", 0.8149, 0.9809, 0.4159], ["Si", 0.2962, 0.9601, 0.7848], ["O", 0.8128, 0.3681, 0.7282], ["O", 0.1011, 0.3296, 0.0525], ["Si", 0.9032, 0.1441, 0.2442], ["Si", 0.1339, 0.3345, 0.532], ["Si", 0.903, 0.7521, 0.4634], ["O", 0.213, 0.9874, 0.8923], ["Al", 0.6243, 0.0969, 0.5691], ["Si", 0.1527, 0.0094, 0.0156], ["Si", 0.5349, 0.6825, 0.6779], ["O", 0.7485, 0.26, 0.0446], ["O", 0.3217, 0.3019, 0.1341], ["O", 0.0726, 0.2631, 0.4337], ["O", 0.8071, 0.7476, 0.5698], ["Si", 0.3829, 0.2827, 0.8508], ["O", 0.411, 0.1667, 0.9096], ["N", 0.2636, 0.7135, 0.4335], ["Si", 0.5538, 0.5934, 0.1087], ["Si", 0.3665, 0.2457, 0.2469], ["O", 0.361, 0.2007, 0.5139], ["O", 0.8255, 0.1578, 0.7018], ["O", 0.797, 0.0813, 0.9158], ["O", 0.4711, 0.5392, 0.0155], ["Si", 0.8144, 0.5699, 0.0581], ["Si", 0.9426, 0.744, 0.2165], ["O", 0.5871, 0.0262, 0.6905], ["Si", 0.6986, 0.1649, 0.9641], ["Si", 0.3806, 0.3329, 0.4688], ["N", 0.824, 0.926, 0.7433], ["O", 0.1687, 0.241, 0.6274], ["O", 0.988, 0.0382, 0.6077], ["O", 0.0462, 0.1446, 0.2419], ["O", 0.309, 0.7936, 0.2052], ["O", 0.2639, 0.6479, 0.8228], ["Si", 0.9038, 0.9566, 0.0782], ["O", 0.6044, 0.5931, 0.5964], ["Si", 0.5689, 0.9305, 0.3777], ["Si", 0.5654, 0.9198, 0.7682], ["N", 0.4797, 0.8161, 0.3946], ["O", 0.6605, 0.3217, 0.2385], ["O", 0.8269, 0.8865, 0.987], ["O", 0.512, 0.6287, 0.7988], ["O", 0.1987, 0.7239, 0.025], ["Si", 0.9199, 0.6446, 0.8342], ["O", 0.6667, 0.2295, 0.8519], ["Si", 0.2812, 0.7137, 0.7051], ["Al", 0.4928, 0.5145, 0.8779], ["O", 0.4562, 0.5941, 0.4369], ["Si", 0.4591, 0.046, 0.9462], ["N", 0.4326, 0.9517, 0.8352], ["Si", 0.1259, 0.3891, 0.9289], ["O", 0.8794, 0.2738, 0.2169], ["O", 0.2784, 0.0522, 0.685], ["N", 0.8483, 0.1029, 0.3654], ["O", 0.9605, 0.565, 0.7237], ["Si", 0.7677, 0.7968, 0.6934], ["O", 0.0822, 0.7405, 0.2206], ["O", 0.1333, 0.5226, 0.9518], ["Si", 0.2865, 0.1742, 0.6301], ["O", 0.6838, 0.6047, 0.0477], ["O", 0.2527, 0.1939, 0.3132], ["O", 0.2015, 0.132, 0.0527], ["N", 0.4045, 0.7087, 0.6223], ["Si", 0.7324, 0.2542, 0.7302], ["O", 0.5505, 0.5019, 0.2071], ["N", 0.0527, 0.4344, 0.5952], ["Al", 0.447, 0.8, 0.2434], ["O", 0.3989, 0.9934, 0.0637], ["O", 0.0372, 0.3615, 0.8342], ["Si", 0.5012, 0.0466, 0.1425], ["O", 0.9185, 0.8704, 0.1793], ["O", 0.457, 0.1501, 0.2163], ["O", 0.1229, 0.0491, 0.424], ["Si", 0.1504, 0.7433, 0.5056], ["O", 0.7061, 0.903, 0.3714], ["O", 0.5245, 0.713, 0.158], ["Si", 0.1929, 0.7933, 0.1441], ["N", 0.5816, 0.0879, 0.0215], ["O", 0.1248, 0.8707, 0.5449], ["N", 0.6184, 0.8024, 0.6954]]}, "run_times": ["r²SCAN and HSE06 on the channel's crystal in our DFT code (4 atoms): 11 s on 16 vCPUs (Intel Xeon).", "melt, quench and vibrations of the glass with PET-MAD, 6 runs (119 atoms): 1,418 to 2,712 s each on 4 vCPUs (AMD EPYC, Intel Xeon).", "r²SCAN relaxation of the glass in our DFT code, 6 runs (119 atoms): 96 to 355 s each on 16 vCPUs (AMD EPYC, Intel Xeon).", "levels of the glass in our DFT code, once with HSE06 and twice with dielectric-dependent PBE0, 6 runs (119 atoms): 161 to 348 s each on 16 vCPUs (AMD EPYC, Intel Xeon).", "melt and quench of the insulator on the channel with PET-MAD, 10 runs (312 atoms): 857 to 2,342 s each on 16 vCPUs (AMD EPYC, Intel Xeon).", "r²SCAN relaxation of the stack in our DFT code, 10 runs (402 atoms): 394 to 1,782 s each on 16 vCPUs (AMD EPYC, Intel Xeon)."]}